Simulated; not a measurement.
{"step": "COH* → CO* + H*", "face": "θ-CuAl₂(101)", "about": "Part of a network of reactions for the thermal atomic layer deposition of CuAl2 on itself. The slab was cut from the crystal at rev-vdW-DF2's lattice (a = 6.044, c = 4.870 Å), and is 6.3 Å thick, with its lowest 42% of atoms held and Al and Cu outermost. In rev-vdW-DF2 its surface energy is 20% above that of the lowest face that was tried, (001), at chemical potentials midway between those of the film's equilibria with its two neighbouring solids. In rev-vdW-DF2's tests of this slab with Cl, CO and an adatom, a finer k-mesh than the energies' moved an energy of adsorption by up to 0.03 eV (2.5%), a wider cell (where the site was the same) by 0.01 eV (1.1%), and more held layers by 0.11 eV (10.4%), where the percentages are of those energies' mean size. By rev-vdW-DF2's static energies this ending would take up more Al even at the film's Al-poor limit, so a lone fragment here binds to a face that would probably be partly covered. The film is taken to be this form of the crystal, though it may grow in another, or be amorphous.", "method": "Plane-wave PAW DFT in our DFT code. rev-vdW-DF2 made the structures and vibrations, from starts that learned potentials proposed, and r²SCAN+rVV10, optB88-vdW and RPBE are single points on those structures. optB88-vdW is close kin to rev-vdW-DF2, so their agreement shows little, and RPBE has no dispersion, so it binds large fragments too weakly. A star marks what is adsorbed. Each fragment is alone in its cell on a clean face, where a film that grows is crowded and rough. Energies are electronic, with no zero-point energy unless they say so. The slab is Al48Cu24, with its lowest 30 atoms held, in a cell of 1.41 nm² by 20 Å, with a dipole correction. Its k-mesh is 2×2 shifted for structures and 3×3 shifted for energies, which are extrapolated from a Gaussian smearing of 0.2 eV. Each energy had a search for lower electronic states. rev-vdW-DF2's also tested for a magnet, and the other methods have spin only where it found one. Wavenumbers are with the slab held still, so by the reduced mass the stretch of a bond to one of its atoms is too low, by up to about half where that atom is much the lighter. Reactants and products are each at their lowest found, and apart, from runs that aren't among those timed here. Atoms count as bonded within 1.22 times the sum of their covalent radii plus 0.1 Å, and hollows of different stacking aren't told apart.", "search": "The learned potential PET-MAD began 18 scans and 40 guesses with the bonds half made, and refined the lowest, which it also tried at 24 other places. Another learned potential climbed from 32 copies of the lowest tops. DFT tried 3 of the lowest paths, and a lower one may exist. Moves between sites and conformers are taken to be faster than the step. One calculator jumped between all these structures, which is the likely cause of any warning on its trajectory's energy.", "known_errors": ["Against 15 barriers of small molecules on Ru, Rh, Ir and NiAl, derived from measurements (three are those of functionals that match molecular beams, one of them RPBE), the mean absolute error was 0.41 eV (46% of the mean size) in rev-vdW-DF2, 0.50 (55%) in r²SCAN+rVV10, 0.35 (39%) in optB88-vdW and 0.16 (18%) in RPBE. On average rev-vdW-DF2 put the 7 from the gas 0.56 eV (77%) too low, the 5 splittings on the surface 0.29 eV (31%) too low and the 3 recombinations 0.28 eV (22%) too high. In rev-vdW-DF2, 29 differences between them of over 0.2 eV (0.87 on average) were 58% off, and 86% had the right sign. So rev-vdW-DF2 missed our pass mark (0.2 eV and 25%, with differences under 50% off and 85% right in sign). RPBE met it. Trends between faces are barely tested. No measured case had a halogen, a precursor or a large ligand, or was on Mo or a silicide.", "A random 162 steps were searched again on PET-MAD alone, about three times as hard and from another seed. In rev-vdW-DF2 its top was over 0.1 eV lower (about 14% of a typical barrier) in 24, and that much higher in 11. Only 10 of the lower ones were converged saddles that lead to the products, and those were at most 0.5 eV lower.", "As a test of the program alone, VASP made r²SCAN+rVV10 single points on the same structures for 1099 steps of smaller fragments without spin. Its barriers differed from our DFT code's by a mean 0.004 eV (0.6% of their mean size), and by at most 0.03."], "outcome": "The top is a saddle that was converged on DFT's forces, with a negative curvature along its mode. DFT relaxations from its two sides gave the structures before and after it. Those could stop at 0.05 eV/Å, so either may be a shelf and no true minimum.", "top_above_the_reactants_eV": {"rev-vdW-DF2": 0.49, "r²SCAN+rVV10": 0.63, "optB88-vdW": 0.51, "RPBE": 0.55, "range": "0.14 eV, 26% of their mean size (0.14 eV without RPBE)"}, "reaction_energy_eV": {"rev-vdW-DF2": -0.71, "r²SCAN+rVV10": -0.86, "optB88-vdW": -0.69, "RPBE": -0.83, "range": "0.17 eV, 22% of their mean size (0.17 eV without RPBE)", "signs": "agree"}, "rates": {"about": "By transition-state theory, at kT/h over the highest in free energy of the top and the two sides, with no tunnelling, diffusion or count of equivalent paths. Where two fragments meet, a constant is per site, and is to be multiplied by both coverages. The adsorbate's atoms vibrate harmonically on a rigid slab, with imaginary modes and those under 50 cm⁻¹ raised to that, which understates the entropy of what is loosely bound.", "°C": [200, 300, 400], "forward": {"rev-vdW-DF2_zero_point_change_to_the_top_eV": -0.17, "rev-vdW-DF2_prefactor_over_the_top_at_300_°C_per_s": "7.1e+12", "log10_rate_constant_per_s": {"rev-vdW-DF2": [9.4, 10.0, 10.5], "r²SCAN+rVV10": [8.0, 8.9, 9.5], "optB88-vdW": [9.2, 9.9, 10.4], "RPBE": [8.7, 9.5, 10.1], "range": [1.4, 1.1, 1.0], "range_without_RPBE": [1.4, 1.1, 1.0]}}, "backward": {"rev-vdW-DF2_zero_point_change_to_the_top_eV": -0.04, "rev-vdW-DF2_prefactor_over_the_top_at_300_°C_per_s": "4.0e+12", "log10_rate_constant_per_s": {"rev-vdW-DF2": [0.2, 2.4, 3.9], "r²SCAN+rVV10": [-2.7, 0.0, 1.9], "optB88-vdW": [0.3, 2.5, 4.0], "RPBE": [-1.7, 0.8, 2.6], "range": [3.0, 2.5, 2.1], "range_without_RPBE": [3.0, 2.5, 2.1]}}}, "in_rev-vdW-DF2": {"apart": {"COH*": "C to 4 Al; O to 1 Al", "CO*": "C to 3 Al and 1 Cu; O to 1 Al", "H*": "H to 1 Al and 1 Cu"}, "along_the_path": {"before": {"eV_against_the_top_on_the_structures_mesh": -0.48, "parting_O2–H3_Å": 0.99, "bonded": "C to 3 Al; O to 1 Al"}, "top": {"eV_against_the_top_on_the_structures_mesh": 0.0, "parting_O2–H3_Å": 1.36, "bonded": "C to 3 Al; O to 1 Al; H to 1 Al"}, "after": {"eV_against_the_top_on_the_structures_mesh": -0.73, "parting_O2–H3_Å": 2.68, "bonded": "C to 3 Al; O to 1 Al; H to 1 Al and 1 Cu"}}, "at_the_top": {"bonds_to_the_slab_Å": {"C1–Al(s)": [1.97, 2.02, 2.15], "O2–Al(s)": [1.92], "H3–Al(s)": [2.0]}, "own_bonds_Å": {"C1–O2": 1.4}, "bader_charge_e": -2.54, "bader_charges_e": {"C1": -1.28, "O2": -1.19, "H3": -0.07}, "work_function_eV": {"clean": 4.6, "with_it": 4.6}, "largest_move_of_a_slab_atom_Å": 0.55, "wavenumbers_cm-1": "1320i 264 321 350 406 518 799 912 1076", "structure_Å": "C1 0.00 0.00 0.08; O2 0.04 -1.13 0.90; H3 1.26 -1.62 0.57; Al(s) 0.70 -0.58 -1.87; Al(s) -1.59 1.09 -0.34; Al(s) 1.43 1.42 -0.04; Al(s) -1.31 -2.23 0.10; Al(s) 1.84 -3.06 -0.69"}}, "run_times": ["a search for a fragment's poses with the learned potential PET-MAD (75 atoms): 155 s on 16 vCPUs (AMD EPYC).", "a search for a step's saddles with the learned potential PET-MAD (75 atoms): 511 s on 16 vCPUs (AMD EPYC).", "rev-vdW-DF2 search for a saddle and its ends in our DFT code, with the learned potential PET-MAD choosing the steps (75 atoms): 480 s on 16 vCPUs (AMD EPYC).", "rev-vdW-DF2 relaxation of a slab in our DFT code (72 atoms): 53 s on 16 vCPUs (Intel Xeon).", "rev-vdW-DF2 single point on a slab in our DFT code, with a search for lower electronic states, 3 runs (72 to 75 atoms): 13 to 365 s each on 16 vCPUs (AMD EPYC, Intel Xeon).", "r²SCAN+rVV10 single point on a slab in our DFT code, with a search for lower electronic states, 2 runs (72 to 75 atoms): 125 to 148 s each on 16 vCPUs (Intel Xeon).", "optB88-vdW single point on a slab in our DFT code, with a search for lower electronic states, 2 runs (72 to 75 atoms): 34 to 45 s each on 16 vCPUs (AMD EPYC, Intel Xeon).", "RPBE single point on a slab in our DFT code, with a search for lower electronic states, 2 runs (72 to 75 atoms): 34 to 50 s each on 16 vCPUs (Intel Xeon).", "searches for saddles and their ends with a learned potential, and not DFT (75 atoms): 19 s on one shared H100.", "rev-vdW-DF2 force constants of an adsorbate by finite differences in our DFT code (75 atoms): 347 s on 16 vCPUs (Intel Xeon)."]}